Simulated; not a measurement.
{"formula": "SmMnSi", "space_group": "P4/nmm", "property": "electric field gradients and quadrupole couplings", "method": {"name": "r²SCAN", "program": "our DFT code", "known_error": "In our tests on 74 crystals, none a known magnet or with a U, 83 quadrupole couplings lay typically 10% from the measured ones, but small ones can be far off, and in four salts with nearly degenerate d orbitals Fe's Mössbauer splittings were mostly 1.6 to 3 times too large."}, "notes": ["The gradients are for atoms at rest. Vzz is the tensor's principal value of largest size. A coupling is the size of eQVzz/h, for the isotope's tabulated quadrupole moment Q (Stone, IAEA, INDC(NDS)-0833, 2021).", "The gradients are those of the magnetic state, whose order, uneven filling of the orbitals or slight distortion can give a site a gradient or an asymmetry that the structure's symmetry forbids. Where it makes a site's atoms differ, the largest is given. An NQR line leaves out the hyperfine field of that order, which would split it.", "In our tests on five metals of lanthanides with 4f in the core, each relaxed in both codes, our DFT code's and VASP's gradients at atoms other than the lanthanide and Pt differed by up to a quarter, and small ones and their asymmetries by more.", "Any hyperfine field from the 4f moments of Sm is left out.", "The remaining notes are on the crystal's structure and ground state.", "Sm is calculated as trivalent, with its 4f electrons held in the core, so their moment and levels are left out. Its PAW file is pslibrary's, regenerated with an added f projector that was set by agreement with VASP.", "r²SCAN can give a metal moments that are too large, or that the real one lacks, and can choose the wrong order.", "r²SCAN's large moments on Mn made several metals' volumes over 5% too large in our tests."], "caution": "Some of these results are doubtful; see the notes after them.", "structure": {"origin_choice": 2, "cell": {"a": 4.083, "c": 7.294}, "sites": [["Sm", "2c", 0.25, 0.25, 0.347], ["Mn", "2a", 0.75, 0.25, 0], ["Si", "2c", 0.25, 0.25, 0.7863]], "relaxed_in": "r²SCAN", "starting_structure": "a calculated one from the Materials Project"}, "values": {"sites": {"Sm": {"Vzz_1e21_V_per_m2": null}, "Mn": {"Vzz_1e21_V_per_m2": 0.02}, "Si": {"Vzz_1e21_V_per_m2": 0.62, "asymmetry": 0.0}}}, "ground_state": {"method": "r²SCAN", "program": "our DFT code", "energy_above_hull_meV_per_atom": 0, "magnetic_order_without_4f_moments": "antiferromagnetic"}, "notes_on_the_results": {"notes": ["In 10²¹ V/m², Vzz comes out as +2.9 (asymmetry 0.00) at Sm. That isn't given as a value, since the 4f electrons are frozen as a round shell, which leaves out their own gradient.", "By Löwdin's projections, Mn's d orbitals hold 5.55 electrons, and dxy + dx²−y² − (dxz + dyz)/2 − dz² is −0.02, with z along the axis of Vzz. These counts move charge from anions to cations, so they compare only between sites with like neighbours, and to about 0.03 electron. A positive imbalance makes Vzz more positive, but uneven p orbitals, which aren't counted, often outweigh it.", "At Si, a coarser mesh of k-points may change the gradient by up to a quarter, or by 0.04 × 10²¹ V/m² where it is small.", "At Mn the asymmetry comes out as 0.00, with Vzz along c, and 55Mn's coupling and highest NQR line as 0.177 and 0.053 MHz. Only Vzz is given as a value, and it shows only that the gradient is near zero, since in a metal so small a one may be mostly the k-mesh's noise."]}, "run_times": {"this_property": ["Our DFT code, r²SCAN single point with electric field gradients, 2 runs (6 atoms, spin-polarised): 23 s (1,452 k-points) and 37 s (3,136 k-points) on 16 vCPUs (AMD EPYC).", "Our DFT code, r²SCAN single point (6 atoms, 720 k-points, spin-polarised): 27 s on 4 vCPUs (AMD EPYC).", "Together these used 18 vCPU-minutes."]}}